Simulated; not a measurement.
{"formula": "KPb2P5O15", "space_group": "Pc", "property": "band gap", "method": {"name": "HSE06, without phonons or spin–orbit coupling, but for the values that name the coupling", "program": "dft", "known_error": "In our tests on 56 compounds of Tl, Pb or Bi, HSE06 without spin–orbit coupling missed the measured gap by 0.5 eV on average, and was usually too wide."}, "notes": ["The change that spin–orbit coupling makes to the gap is from HSE06 made self-consistent with it.", "HSE06's band edges weren't searched for again with the coupling, so its gap with that may really be narrower.", "In our tests on 16 gaps under 4 eV, HSE06 with the coupling was 0.2 eV narrower than measured on average, and it can be 1 eV narrower in an ionic crystal."], "caution": "The crystal's structure or ground state is in some doubt; see the notes after the results.", "structure": {"cell": {"a": 8.519, "b": 7.152, "c": 13.515, "beta": 128.43}, "sites": [["K", "2a", 0.0022, 0.1399, 0.0012], ["Pb", "2a", 0.1754, 0.329, 0.361], ["Pb", "2a", 0.5906, 0.3543, 0.281], ["P", "2a", 0.0934, 0.406, 0.5957], ["P", "2a", 0.3872, 0.1459, 0.9818], ["P", "2a", 0.4222, 0.1563, 0.7801], ["P", "2a", 0.7578, 0.3585, 0.6105], ["P", "2a", 0.8073, 0.0363, 0.189], ["O", "2a", 0.1965, 0.4365, 0.1887], ["O", "2a", 0.2428, 0.2344, 0.6396], ["O", "2a", 0.2693, 0.0217, 0.4654], ["O", "2a", 0.3279, 0.214, 0.8501], ["O", "2a", 0.3745, 0.31, 0.0454], ["O", "2a", 0.4227, 0.0506, 0.2692], ["O", "2a", 0.5637, 0.3464, 0.4803], ["O", "2a", 0.6045, 0.27, 0.8331], ["O", "2a", 0.6149, 0.0889, 0.0503], ["O", "2a", 0.7857, 0.1843, 0.695], ["O", "2a", 0.8016, 0.1138, 0.2895], ["O", "2a", 0.8111, 0.4721, 0.1893], ["O", "2a", 0.9301, 0.3077, 0.5997], ["O", "2a", 0.9828, 0.0863, 0.1949], ["O", "2a", 0.9981, 0.4475, 0.461]], "relaxed_in": "r²SCAN", "starting_structure": "a measured one from the Crystallography Open Database"}, "values": {"band_gap_eV": 5.78, "gap_type": "direct", "valence_top_at": "Γ", "conduction_bottom_at": "Γ", "least_direct_gap_eV": 5.78, "band_gap_with_spin_orbit_eV": 5.3, "least_direct_gap_with_spin_orbit_eV": 5.3}, "ground_state": {"method": "r²SCAN", "program": "dft", "energy_above_hull_meV_per_atom": 10, "band_gap_eV": 4.89, "band_gap_with_spin_orbit_eV": 4.41, "magnetic_order": "none"}, "notes_on_the_results": {"notes": ["The remaining notes are on the crystal's structure and ground state.", "The ground state's band edges weren't searched for again with spin–orbit coupling, so its gap with that may be too wide."]}, "run_times": {"this_property": ["HSE06 single point with band energies, 2 runs (46 atoms): 46 s (8 k-points, bands at 1 k-point) and 57 s (12 k-points, bands at 6 k-points) on 16 vCPUs (AMD EPYC).", "HSE06+SOC single point with band energies (46 atoms, 8 k-points, bands at 1 k-point): 3.2 min on 32 vCPUs (AMD EPYC).", "Together these used 2.1 vCPU-hours."]}}